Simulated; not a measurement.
{"formula": "FePaTcO6", "space_group": "P-31c", "property": "magnetic ordering temperature, exchange couplings and magnons", "method": {"name": "r²SCAN linear response, with a classical Monte Carlo", "program": "The DFT code and UppASD 6.0.2", "known_error": "On insulators it came within a fifth of the measured ordering temperature for 10 of 16 in our first test, but within a quarter for only 3 of 11 in a second, where it gave 0.5 to 5 times the measured one."}, "notes": ["The spins are turned slightly, with all the electrons free to relax, and the energy is mapped on E = −Σ J e·e over pairs of unit vectors, so a positive J favours parallel spins.", "In a ferrimagnet the Curie–Weiss temperature describes only the susceptibility far above the transition, and says little about the transition itself.", "The magnons are from linear spin-wave theory without anisotropy.", "The response is on a k-mesh of 144 points, with 192 empty bands and a smearing of 0.05 eV.", "Moments on 4d and 5d elements, here Tc, often shrink when they're turned far, which this model leaves out. Of the insulators on which we first tested this response against measurement, only one had such spins.", "The response leaves out the U with which the crystal was relaxed.", "The Curie–Weiss temperature is much rougher than an ordering temperature, and can have the wrong sign where couplings compete.", "A coupling's neighbours are the number of such pairs that an atom of its first site has, on average.", "For Cr, Mn, Fe and Ni, r²SCAN's couplings are about 1.1 to 1.7 times too strong (judging by Alaei et al., arXiv:2504.15764). Classical spins order too low, which partly hides that in the temperature.", "The values leave out spin–orbit coupling.", "The remaining notes are on the crystal's structure and ground state.", "Few compounds of Pa have been made, so a missing competing phase is likelier than usual.", "r²SCAN+U can choose the wrong magnetic order, or give one to a crystal that really has none."], "caution": "The crystal's structure or ground state is in some doubt; see the notes after the results.", "values": {"curie_temperature_K": 553, "mean_field_temperature_K": 768, "curie_weiss_temperature_K": -663, "model_keeps_the_order": true, "magnon_bandwidth_meV": 165, "spin_wave_stiffness_meV_Å2": 976, "exchange_stiffness_pJ_per_m": 7.2, "mean_spins_with_what_they_induce_μB": {"Fe": 4.6, "Tc": 2.62}, "chief_couplings": [{"pair": "Fe–Tc", "distance_Å": 3.78, "neighbours": 6, "spins": "opposed", "J_meV": -33.6}, {"pair": "Fe–Fe", "distance_Å": 4.35, "neighbours": 2, "spins": "parallel", "J_meV": -2.3}, {"pair": "Tc–Tc", "distance_Å": 5.34, "neighbours": 6, "spins": "parallel", "J_meV": -2.2}, {"pair": "Tc–Tc", "distance_Å": 5.34, "neighbours": 6, "spins": "parallel", "J_meV": 0.4}]}, "structure": {"cell": {"a": 5.349, "c": 8.702}, "sites": [["Fe", "2b", 0, 0, 0], ["Pa", "2c", "1/3", "2/3", 0.25], ["Tc", "2d", "2/3", "1/3", 0.25], ["O", "12i", 0.0251, 0.3419, 0.6261]], "relaxed_in": "r²SCAN+U (U = 2.5 eV on Fe)", "starting_structure": "a calculated one from the Alexandria database"}, "ground_state": {"method": "r²SCAN+U", "program": "dft", "energy_above_hull_meV_per_atom": 151, "magnetic_order": "ferrimagnetic"}, "notes_on_the_results": {"notes": ["In this calculation it is an insulator.", "All of one atom's couplings add up to: Fe +202, Tc +195 meV. In such a sum each counts as positive where it favours this order. The model fades them out between 7 and 14 Å, and each sum is of the faded ones, though the chief couplings are given whole. In the model, parallel spins lie 200 meV per spin above this order, with the structure held.", "In the model this order is stable against every small turn, so no spiral, canting or other order lies lower.", "With the same couplings, quantum spins that all had one S would have mean-field and Curie–Weiss temperatures (S + 1)/S times as large as these classical ones. But the model's moments differ in size, and if the real spins do too, no such factor holds.", "The remaining notes are on the crystal's structure and ground state.", "The crystal has moments on Tc, which has no U, and in our tests on such compounds the gap in r²SCAN+U was typically a third of HSE06's."]}, "run_times": {"this_property": ["r²SCAN single point (18 atoms, 75 k-points, spin-polarised, light settings): 14 s on 4 vCPUs (Intel Xeon).", "r²SCAN single point with exchange couplings (18 atoms, 144 k-points, spin-polarised): 7.8 min on 16 vCPUs (Intel Xeon).", "UppASD, classical Heisenberg Monte Carlo temperature scan with the model's ground state and spin waves (4 spins and 440 couplings per cell, supercells of some thousands of spins): 19 s on 16 vCPUs (AMD EPYC).", "Together these used 2.2 vCPU-hours."]}}